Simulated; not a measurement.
{"step": "H in the O vacancy → the vacancy + H on a nearby anion, in a cell of charge +1", "site": "a vacancy of O", "place": "1.3 Å into the amorphous InGaZnO₄ from interface 2, amorphous InGaZnO₄ over amorphous SiO₂", "stack": "amorphous SiO₂ on amorphous InGaZnO₄ (model 2)", "series": ["the reactions of one O vacancy (at O227, a vacancy of O) in a stack of amorphous SiO₂ on amorphous InGaZnO₄ (model 2), by the reagent", "the step H in the O vacancy → the vacancy + H on a nearby anion, in a cell of charge +1, at the O vacancy of amorphous InGaZnO₄ in a stack of amorphous SiO₂ on amorphous InGaZnO₄ (model 2), by its depth at interface 2, amorphous InGaZnO₄ over amorphous SiO₂"], "model": "The clean cell has 245 atoms and is 11.0 × 11.0 Å in the plane. It repeats 14 Å of amorphous InGaZnO₄ and 13 Å of amorphous SiO₂, with no vacuum. The periodic stack has 14 Å of amorphous InGaZnO₄ and 13 Å of amorphous SiO₂, with two abrupt interfaces and no hydrogen. Both glasses were melted and quenched together, with walls to keep their cations from mixing, on the learned potential NEP89, and then annealed on the learned potential PET-MAD, while a restraint kept the layers from polarising along the normal. This one was chosen from 8 that r²SCAN relaxed, by their energies, gaps, built-in fields and odd coordinations. r²SCAN aged it by keeping whichever of 280 local disturbances lowered it, and relaxed its atoms and its period at a fixed area. It is one model of many possible local structures.", "method": "Plane-wave PAW DFT in our DFT code, with waves that fade out about a cutoff of 510 eV and end at 561, the one k-point (¼, ¼, ¼) and 0.01 eV of Gaussian smearing. A model of springs sketched routes for this step, with its possible partners and the sides from which they meet. A learned potential followed those, and proposed 4 routes. The meta-GGA r²SCAN took a single point at each one's top, and relaxed the ends of each, with all atoms free in a fixed lattice. It ran a climbing-image nudged elastic band of five inner images on 3 of them, and the one with about the lowest top is given, with a preference for the named bonds and for low ends. The screened hybrid HSE06 then relaxed that route's ends and band again. The values in the double range-separated hybrid HISS are single points on HSE06's structures. A charge's periodic images are removed by this study's own solution of Komsa and Pasquarello's model for layered dielectrics. A band edge is the bulk's in the same functional, lined up by the potential in its layer. Every functional's start, top and end were solved with a search for lower electronic states. This is one step at one site of one model, and another mechanism can be lower. The energies have no vibrations, tunnelling or temperature.", "known_errors": "Against 10 measured activation energies of H₂'s reaction with dangling bonds and of the H's loss, with zero-point terms, HSE06 was 0.35 eV off on average (16% of their size). That missed our marks, but beat predicting no change between like cases. The others' mean misses were: HISS 0.36 eV (17%), r²SCAN 0.39 eV (18%). At the Si and Ge of a channel, its barriers counted from H₂ in the gas were on average 0.33 eV too low (21%), and its energies to free an H atom 0.48 eV too high (18%). Some of the measured barriers count from H₂ dissolved in the oxide, which could move that first error by 0.1 eV (6%) either way. Those are all in Si, SiGe, SiC or SiO₂, and no other material's, passivant's or step's energy was checked. In 162 cases drawn at random, a wider search from another seed found a top over 0.1 eV lower in r²SCAN for 11, by up to 1.05 eV (65% of its barrier). In 124 cases, VASP's r²SCAN barrier on the same structures differed by 0.01 eV on average (0.9%).", "notes": ["In r²SCAN another route's end, with the products placed otherwise, lies 0.20 eV under this one's, so the barrier from there is that much higher.", "The two paths differ in whether Zn45–O63 changes, so some of the functionals' spread may come from that."], "conventions": "The reaction energy is the end's less the start's. Each is this route's own local minimum, with the reactants or the products side by side, and their lowest form can lie well under it. Atoms keep their numbers in the clean stack, but for added ones and the site's own H, which follow those, and z runs across the layers. Each near atom is given in one periodic image, so a bond may cross the cell's edge. An IAO charge is an atom's charge in our DFT code's intrinsic atomic orbitals. This thin cell's gap is wider than the bulk's, so it can hold a carrier on atoms that it would leave in a thick layer.", "bonds_in_HSE06": {"broken": ["In22–H246", "In35–O69", "Zn53–O92", "Zn53–O139", "Zn53–H246"], "formed": ["In35–Zn53", "In37–O139", "Zn45–O63", "Zn53–O73", "O92–H246"]}, "barrier_eV": {"HSE06": 0.98, "HISS": 1.15, "r²SCAN": 1.11}, "reverse_barrier_eV": {"HSE06": 0.5, "HISS": 0.54, "r²SCAN": 0.61}, "reaction_energy_eV": {"HSE06": 0.48, "HISS": 0.61, "r²SCAN": 0.5}, "agreement_of_the_functionals": {"spread_of_the_barrier": "0.17 eV, or 17% of HSE06's barrier", "all_give_the_reaction_energy_one_sign": true}, "paths": {"HSE06": {"distance_along_it_angstrom": [0.0, 1.47, 2.87, 4.11, 5.44, 7.66, 9.75], "uncorrected_energy_eV": [0.0, 0.11, 0.33, 0.86, 1.01, 0.69, 0.47], "lengths_angstrom": {"In22–H246": [1.86, 1.77, 1.69, 2.16, 2.3, 2.96, 3.14], "In35–Zn53": [4.66, 4.85, 4.92, 4.83, 4.23, 3.45, 2.67], "In35–O69": [2.28, 2.24, 2.24, 2.25, 2.24, 2.29, 3.0], "In37–O139": [2.89, 2.94, 3.0, 2.97, 2.73, 2.5, 2.38], "Zn45–O63": [2.49, 2.6, 2.65, 2.66, 2.4, 2.25, 2.18], "Zn53–O73": [3.37, 3.47, 3.47, 3.19, 2.28, 2.08, 2.06], "Zn53–O92": [2.09, 2.0, 1.96, 2.24, 2.81, 3.21, 3.39], "Zn53–O139": [2.15, 2.13, 2.09, 2.06, 2.55, 3.29, 3.44], "Zn53–H246": [1.88, 2.09, 2.49, 2.39, 2.5, 2.72, 2.94], "O92–H246": [2.61, 2.53, 2.17, 1.02, 0.99, 0.97, 0.98]}}, "r²SCAN": {"distance_along_it_angstrom": [0.0, 1.84, 3.5, 5.18, 6.46, 7.94, 9.28], "uncorrected_energy_eV": [0.0, 0.22, 1.01, 1.13, 0.9, 0.64, 0.49], "lengths_angstrom": {"In22–H246": [1.88, 1.77, 1.83, 2.29, 2.79, 3.13, 3.08], "In35–Zn53": [4.58, 4.84, 4.89, 4.19, 3.56, 2.82, 2.66], "In35–O69": [2.29, 2.24, 2.26, 2.26, 2.27, 2.7, 2.96], "In37–O139": [2.83, 2.9, 2.97, 2.63, 2.5, 2.42, 2.36], "Zn53–O73": [3.34, 3.5, 3.36, 2.23, 2.15, 2.07, 2.06], "Zn53–O92": [2.11, 1.98, 2.05, 2.81, 3.09, 3.29, 3.37], "Zn53–O139": [2.16, 2.13, 2.05, 2.58, 3.27, 3.53, 3.48], "Zn53–H246": [1.84, 2.1, 2.47, 2.51, 2.52, 2.81, 2.9], "O92–H246": [2.6, 2.47, 1.41, 1.0, 0.97, 0.98, 0.98]}}}, "hydrogen's_vibrations_in_r²SCAN": {"moving_atoms_with_all_others_held": ["H246"], "harmonic_modes_per_cm": {"start": [597, 944, 1373], "top": [652, 1017, 2925], "end": [624, 1079, 3362]}, "note": "The top's unstable mode needs atoms that are held here, so it isn't among these, and the top's zero-point term keeps a mode too many.", "zero_point_energy_to_add_eV": {"barrier": {"H": 0.104, "D": 0.074}, "reverse_barrier": {"H": -0.029, "D": -0.021}, "reaction_energy": {"H": 0.133, "D": 0.094}}}, "rates": {"about": "Estimates as (kT/h) exp(−barrier/kT), with any zero-point term above, and with no entropy or tunnelling. They are for atoms that already lie as at that end, so the supply of a reactant isn't in them. A barrier under 0.15 eV has none, nor has a path with no top between its ends, or an end that is held or that lies over a dip. The isotope ratio is from the harmonic partition functions of the modes above. An error of 0.1 eV is a factor of 18 at 125 °C, and of 6 at 400 °C.", "forward at 125 °C": {"log10_per_second": {"HSE06": -0.8, "HISS": -3.0, "r²SCAN": -2.4}, "spread_in_decades": 2.2, "rate_over_that_with_D_for_every_moving_H": 0.4}, "forward at 400 °C": {"log10_per_second": {"HSE06": 5.0, "HISS": 3.8, "r²SCAN": 4.1}, "spread_in_decades": 1.2, "rate_over_that_with_D_for_every_moving_H": 0.6}, "reverse at 125 °C": {"log10_per_second": {"HSE06": 7.0, "HISS": 6.5, "r²SCAN": 5.6}, "spread_in_decades": 1.4, "rate_over_that_with_D_for_every_moving_H": 1.3}, "reverse at 400 °C": {"log10_per_second": {"HSE06": 9.6, "HISS": 9.3, "r²SCAN": 8.8}, "spread_in_decades": 0.8, "rate_over_that_with_D_for_every_moving_H": 1.1}}, "electrons_in_HSE06": {"gap of amorphous InGaZnO₄, eV": 2.62, "start": {"iao_charges": {"H246": -0.33, "Zn53": 1.51, "In35": 1.2, "In22": 1.12, "O92": -1.11}, "localised orbitals over the valence edge of amorphous InGaZnO₄": [{"eV": -0.41, "spin": "both", "filling": 1.0, "largest_shares": {"H246": 0.21, "O68": 0.09, "O209": 0.05, "O206": 0.05}}, {"eV": 5.5, "spin": "both", "filling": 0.0, "largest_shares": {"In22": 0.12, "H246": 0.05, "O206": 0.03, "In31": 0.03}}]}, "top": {"iao_charges": {"H246": 0.32, "Zn53": 1.46, "In35": 1.17, "In22": 0.53, "O92": -0.9}, "localised orbitals over the valence edge of amorphous InGaZnO₄": [{"eV": 1.4, "spin": "both", "filling": 1.0, "largest_shares": {"In22": 0.31, "H246": 0.14, "O206": 0.09, "Zn53": 0.07}}]}, "end": {"iao_charges": {"H246": 0.39, "Zn53": 1.35, "In35": 0.55, "In22": 1.19, "O92": -0.87}, "localised orbitals over the valence edge of amorphous InGaZnO₄": [{"eV": 0.99, "spin": "both", "filling": 1.0, "largest_shares": {"In35": 0.23, "Zn53": 0.21, "O209": 0.07, "O68": 0.06}}, {"eV": 4.28, "spin": "both", "filling": 0.0, "largest_shares": {"In22": 0.17, "In35": 0.08, "Zn53": 0.05, "O206": 0.05}}]}}, "ends_in_HSE06": {"start": [{"atom": "H246", "bonds_angstrom": {"In22": 1.855, "Zn53": 1.879}, "bond_angles_degrees": [121.1]}, {"atom": "Zn53", "bonds_angstrom": {"H246": 1.879, "O135": 2.002, "O92": 2.086, "O68": 2.128, "O139": 2.154}}, {"atom": "In35", "bonds_angstrom": {"O188": 2.041, "O225": 2.098, "O209": 2.134, "O94": 2.156, "O69": 2.276}}, {"atom": "In22", "bonds_angstrom": {"H246": 1.855, "O206": 2.048, "O209": 2.141, "O81": 2.242, "O83": 2.343}}, {"atom": "O92", "bonds_angstrom": {"Si146": 1.616, "Zn50": 1.997, "Zn53": 2.086}, "bond_angles_degrees": [95.5, 110.2, 135.7]}], "end": [{"atom": "H246", "bonds_angstrom": {"O92": 0.979}}, {"atom": "Zn53", "bonds_angstrom": {"O135": 1.957, "O73": 2.062, "O68": 2.085, "In35": 2.666}, "bond_angles_degrees": [88.2, 92.1, 92.6, 98.4, 127.8, 133.6]}, {"atom": "In35", "bonds_angstrom": {"O188": 2.087, "O94": 2.203, "O209": 2.292, "O225": 2.4, "Zn53": 2.666}}, {"atom": "In22", "bonds_angstrom": {"O206": 2.007, "O209": 2.041, "O81": 2.144, "O83": 2.168}, "bond_angles_degrees": [79.4, 95.1, 98.8, 99.9, 108.7, 155.9]}, {"atom": "O92", "bonds_angstrom": {"H246": 0.979, "Si146": 1.683, "Zn50": 2.078}, "bond_angles_degrees": [107.3, 111.3, 123.3]}]}, "near_atoms_in_HSE06_angstrom": {"start": {"H246": [-1.62, 0.62, 1.11], "O92": [0.63, -0.19, 0.07], "Si146": [1.35, -0.82, -1.23], "In22": [-0.85, 2.02, 0.16], "Zn53": [-0.62, -0.9, 1.58], "Zn50": [2.0, 0.58, 1.3], "O112": [0.19, -1.12, -2.32], "O124": [-1.59, -2.19, -0.63], "O81": [0.65, 2.11, 1.82], "O108": [2.41, 0.25, -1.82], "O135": [0.7, -0.26, 2.94], "Si159": [-1.0, -2.21, -2.17], "O103": [2.77, 2.03, 0.15], "O125": [2.08, -2.22, -0.81], "O139": [0.05, -2.92, 1.91], "O68": [-2.61, -1.55, 1.97], "O206": [-1.46, 2.13, -1.79], "In31": [-3.53, -1.5, 0.02], "Zn43": [-1.17, -3.7, 0.57], "O83": [0.69, 3.68, -0.42], "Ga9": [1.69, 3.5, 1.15], "O198": [-3.58, 1.14, -0.86], "O209": [-2.2, 3.36, 1.15], "In37": [2.21, -1.65, 3.35], "O73": [-1.73, -0.07, 4.64], "Ga2": [-3.04, -0.9, 3.74], "In35": [-3.63, 2.53, 2.49], "O225": [-4.22, 0.75, 3.44], "Zn45": [1.14, 4.78, 4.22], "O69": [-5.39, 3.28, 3.74], "O63": [1.72, -5.12, 6.38]}, "top, those over 0.1 Å from the start": {"H246": [0.0, 0.0, 0.0], "O92": [0.86, -0.48, 0.07], "Si146": [1.48, -0.92, -1.39], "In22": [-1.24, 1.94, 0.04], "Zn53": [-0.89, -0.6, 2.26], "O81": [0.79, 2.12, 1.96], "O108": [2.38, 0.27, -1.96], "O135": [0.79, -0.19, 2.99], "O103": [2.68, 2.05, 0.04], "O125": [2.31, -2.25, -1.0], "O139": [0.12, -2.92, 2.04], "O206": [-1.77, 2.57, -1.91], "Zn43": [-1.11, -3.59, 0.65], "O198": [-3.71, 1.35, -0.92], "O209": [-2.3, 3.4, 1.18], "O73": [-1.59, -0.25, 4.41], "Ga2": [-3.16, -0.95, 3.82]}, "end, those over 0.1 Å from the start": {"H246": [-0.08, -0.65, -0.01], "O92": [0.68, -0.06, -0.17], "Si146": [1.56, -0.72, -1.44], "In22": [-0.63, 2.44, 0.09], "Zn53": [-1.33, 0.07, 2.56], "O112": [0.39, -1.05, -2.49], "O124": [-1.37, -1.9, -0.64], "O81": [0.7, 2.23, 1.76], "O108": [2.64, 0.37, -1.86], "O135": [0.59, -0.09, 2.89], "Si159": [-0.86, -2.07, -2.21], "O125": [2.25, -2.07, -0.87], "O139": [0.29, -2.92, 2.05], "O68": [-2.67, -1.43, 2.03], "O206": [-1.34, 2.04, -1.75], "In31": [-3.48, -1.34, 0.07], "Zn43": [-1.01, -3.4, 0.65], "O83": [0.88, 3.92, -0.41], "Ga9": [1.91, 3.59, 1.17], "O198": [-3.48, 1.09, -0.75], "O209": [-1.95, 3.65, 1.06], "In37": [1.99, -1.71, 3.21], "O73": [-1.8, -0.28, 4.53], "Ga2": [-3.35, -1.04, 3.85], "In35": [-3.0, 2.15, 2.43], "O225": [-4.41, 0.57, 3.55], "Zn45": [1.13, 4.89, 4.36], "O63": [1.51, -5.13, 6.27]}}, "other_routes_in_r²SCAN": ["Its top lies 0.49 eV over the given one's.", "Its top lies 0.54 eV over the given one's."], "run_times": ["r²SCAN relaxation in our DFT code (245 atoms): 64 s on 16 vCPUs (AMD EPYC).", "r²SCAN single point with a search for lower states in our DFT code, 4 runs (245 atoms): 119 to 240 s each on 16 vCPUs (AMD EPYC).", "sketches of the reaction's routes from a model of springs: 4 s on 2 vCPUs (AMD EPYC).", "searches for saddles and their ends with a learned potential, and not DFT (245 atoms): 38 s on one shared H100.", "r²SCAN single point in our DFT code, 4 runs (245 atoms): 69 to 73 s each on 16 vCPUs (AMD EPYC).", "r²SCAN relaxation of a reaction's end in our DFT code, 8 runs (245 atoms): 121 to 212 s each on 16 vCPUs (AMD EPYC).", "r²SCAN elastic band in our DFT code, 3 runs (245 atoms): 902 to 1,477 s each on 16 vCPUs (AMD EPYC).", "HSE06 relaxation in our DFT code (245 atoms): 499 s on 16 vCPUs (AMD EPYC).", "HSE06 single point with a search for lower states in our DFT code, 3 runs (245 atoms): 34 to 36 s each on one H200.", "HSE06 relaxation of a reaction's end in our DFT code (245 atoms): 22 s on one H200.", "HSE06 relaxation of a reaction's end in our DFT code (245 atoms): 19 s on one H100.", "HSE06 elastic band in our DFT code (245 atoms): 143 s on one H200.", "HSE06 single point with a search for lower states in our DFT code (245 atoms): 39 s on one H100.", "HISS single point with a search for lower states in our DFT code (245 atoms): 67 s on one H100.", "HISS single point with a search for lower states in our DFT code, 3 runs (245 atoms): 53 to 61 s each on one H200.", "r²SCAN displacements of hydrogen in our DFT code, 3 runs (245 atoms): 188 to 272 s each on 16 vCPUs (AMD EPYC)."]}